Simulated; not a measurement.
{"formula": "CaTi2SnO6", "space_group": "Amm2", "property": "infrared spectrum", "method": {"name": "r²SCAN, from the harmonic vibrations at Γ and the Born charges", "program": "dft", "known_error": "In our tests of r²SCAN on 200 measured infrared and Raman lines of 41 crystals, half of the frequencies were within 1.6% and nine in ten within 7%, soft ones worst, but no intensity was compared with a measurement."}, "notes": ["By symmetry, the optical modes are 3A2, seen in Raman spectra alone; and 9A1 + 6B1 + 9B2, seen in both Raman and infrared spectra.", "Only a few kinds of bond are examined in naming a mode's motion, so it may also stretch others.", "The lines are at their harmonic, transverse frequencies. Stability away from Γ wasn't calculated. Intensities are areas, averaged over directions and for a mole of the formula as it's written. A relative one has the largest as 100, and is null where symmetry forbids the line. Brackets give the direction of the field that is absorbed. Only the main shares of the kinetic energy are given.", "The values leave out spin–orbit coupling.", "The remaining notes are on the crystal's structure and ground state.", "The gap in r²SCAN is typically 20 to 30% too narrow, by our tests."], "values": {"infrared_active_lines": 24, "strongest_line_cm-1": 309, "its_intensity_km_per_mol": 2972, "total_intensity_km_per_mol": 12706, "highest_polar_longitudinal_frequency_cm-1": 891, "lines": [{"frequency_cm-1": 109, "symmetry": "B2 (∥ b)", "relative_intensity": 0, "raman_active": true, "kinetic_energy": "Sn 34%, Ti 34%, O 21%"}, {"frequency_cm-1": 116, "symmetry": "B1 (∥ a)", "relative_intensity": 0, "raman_active": true, "kinetic_energy": "Sn 60%, Ca 20%"}, {"frequency_cm-1": 137, "symmetry": "A1 (∥ c)", "relative_intensity": 0, "raman_active": true, "kinetic_energy": "Ca 39%, Sn 39%"}, {"frequency_cm-1": 159, "symmetry": "B2 (∥ b)", "relative_intensity": 5, "raman_active": true, "kinetic_energy": "O 39%, Ti 31%, Sn 24%"}, {"frequency_cm-1": 176, "symmetry": "A2", "relative_intensity": null, "raman_active": true, "kinetic_energy": "Ti 68%, O 32%"}, {"frequency_cm-1": 185, "symmetry": "B1 (∥ a)", "relative_intensity": 6, "raman_active": true, "kinetic_energy": "Ca 69%, Ti 17%"}, {"frequency_cm-1": 219, "symmetry": "A1 (∥ c)", "relative_intensity": 4, "raman_active": true, "kinetic_energy": "O 67%, Ca 28%"}, {"frequency_cm-1": 240, "symmetry": "B2 (∥ b)", "relative_intensity": 0, "raman_active": true, "kinetic_energy": "Ca 61%, O 21%, Ti 17%"}, {"frequency_cm-1": 241, "symmetry": "A1 (∥ c)", "relative_intensity": 14, "raman_active": true, "kinetic_energy": "O 49%, Sn 21%, Ca 16%"}, {"frequency_cm-1": 257, "symmetry": "B2 (∥ b)", "relative_intensity": 3, "raman_active": true, "kinetic_energy": "O 73%"}, {"frequency_cm-1": 259, "symmetry": "A2", "relative_intensity": null, "raman_active": true, "kinetic_energy": "O 76%, Ti 24%"}, {"frequency_cm-1": 269, "symmetry": "B1 (∥ a)", "relative_intensity": 0, "raman_active": true, "kinetic_energy": "O 94%"}, {"frequency_cm-1": 298, "symmetry": "A1 (∥ c)", "relative_intensity": 1, "raman_active": true, "kinetic_energy": "O 95%"}, {"frequency_cm-1": 301, "symmetry": "B1 (∥ a)", "relative_intensity": 78, "raman_active": true, "kinetic_energy": "O 65%, Ti 35%"}, {"frequency_cm-1": 309, "symmetry": "B2 (∥ b)", "relative_intensity": 100, "raman_active": true, "kinetic_energy": "O 71%, Ti 28%", "motion": "stretches Ti–O"}, {"frequency_cm-1": 359, "symmetry": "B2 (∥ b)", "relative_intensity": 13, "raman_active": true, "kinetic_energy": "O 89%"}, {"frequency_cm-1": 372, "symmetry": "A1 (∥ c)", "relative_intensity": 2, "raman_active": true, "kinetic_energy": "O 53%, Ti 44%"}, {"frequency_cm-1": 397, "symmetry": "A1 (∥ c)", "relative_intensity": 11, "raman_active": true, "kinetic_energy": "O 79%, Ti 19%"}, {"frequency_cm-1": 405, "symmetry": "B1 (∥ a)", "relative_intensity": 37, "raman_active": true, "kinetic_energy": "O 96%"}, {"frequency_cm-1": 457, "symmetry": "A1 (∥ c)", "relative_intensity": 19, "raman_active": true, "kinetic_energy": "O 85%"}, {"frequency_cm-1": 492, "symmetry": "A1 (∥ c)", "relative_intensity": 0, "raman_active": true, "kinetic_energy": "O 57%, Ti 41%"}, {"frequency_cm-1": 542, "symmetry": "B2 (∥ b)", "relative_intensity": 24, "raman_active": true, "kinetic_energy": "O 97%", "motion": "stretches Ti–O"}, {"frequency_cm-1": 544, "symmetry": "A2", "relative_intensity": null, "raman_active": true, "kinetic_energy": "O 92%", "motion": "stretches Ti–O"}, {"frequency_cm-1": 591, "symmetry": "B1 (∥ a)", "relative_intensity": 33, "raman_active": true, "kinetic_energy": "O 96%", "motion": "stretches Ti–O"}, {"frequency_cm-1": 648, "symmetry": "B2 (∥ b)", "relative_intensity": 18, "raman_active": true, "kinetic_energy": "O 83%, Ti 17%", "motion": "stretches Ti–O"}, {"frequency_cm-1": 789, "symmetry": "A1 (∥ c)", "relative_intensity": 58, "raman_active": true, "kinetic_energy": "O 76%, Ti 24%", "motion": "stretches Ti–O"}, {"frequency_cm-1": 836, "symmetry": "B2 (∥ b)", "relative_intensity": 0, "raman_active": true, "kinetic_energy": "O 80%, Ti 19%", "motion": "stretches Ti–O"}]}, "structure": {"cell": {"a": 3.711, "b": 7.502, "c": 9.218}, "sites": [["Ca", "2a", 0, 0, 0], ["Ti", "4e", 0.5, 0.2485, 0.281], ["Sn", "2a", 0, 0, 0.4975], ["O", "2b", 0.5, 0, 0.366], ["O", "2b", 0.5, 0, 0.8191], ["O", "4d", 0, 0.2383, 0.3482], ["O", "4e", 0.5, 0.1964, 0.0974]], "relaxed_in": "r²SCAN", "starting_structure": "a calculated one, made by putting other elements into a structure from the Materials Project or the Crystallography Open Database and relaxing it with the learned potential PET-OMat"}, "ground_state": {"method": "r²SCAN", "program": "dft", "energy_above_hull_meV_per_atom": 39, "magnetic_order": "none"}, "notes_on_the_results": {"notes": ["The Born charges, as means over directions and each element's atoms, are 2.63 for Ca, 4.96 for Ti, 3.14 for Sn and −2.62 for O. A line's dipole needn't follow from the mean Born charges, since their principal values run from −5.05 to −1.35 for O."]}, "run_times": {"this_property": ["r²SCAN DFPT Γ-point phonons, permittivity and Born charges with their ground state (10 atoms, 120 k-points, further k-points of its own for the field's response): 27 s on 16 vCPUs (AMD EPYC)."]}}